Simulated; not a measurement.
{"material": "C2/m TaAs₂(10-1) on P6₃/mmc Ru₂B₃(10-12)", "family": "joints between two conductors", "design": {"substrate": "Ru2B3", "film": "TaAs2", "fit": 1}, "method": "One abrupt interface between two stoichiometric slabs in vacuum, at 0 K, with the film strained to the substrate. Indices are on the axes of each space group's standard setting. Each crystal was relaxed beforehand in r²SCAN+rVV10 in VASP. The learned potential PET-MAD ranked its faces and endings, and with D3 chose the arrangement, and but for magnetic metals and some other magnets set the film's thinning and inner displacements and each slab's far face, which DFT holds as they are. r²SCAN+rVV10 in our DFT code (PAW, 480 eV, dipole correction) relaxed up to 6 Å on each side of the interface, and the same atoms of each slab alone, for up to three pairs of endings. The values are those of the pair with the highest work of separation less the cost of its two cuts, which is the potential's less what the bare slabs gain in DFT.", "check_against_measurements": {"summary": "The works were compared with published values for 30 pairs. The 6 pairs of solid elements, whose values rest on estimated surface energies, were 0.27 J/m² off (root mean square), but the 24 of a metal on a carbide, nitride or boride, mostly measured as liquid drops and then raised by 28% (the median by which the solid metals' calculated surface energies exceed their liquids' measured surface tensions), were 1.3 J/m² too high on average, and their differences hardly beat predicting none (1.15 against 1.26 J/m²). The work functions of 41 faces, nearly all of elements, were 0.31 eV off, and 0.11 eV too low on average. Works between other compounds, and the distance, are unchecked. About a fifth of the library was added after this comparison: most of its magnets, ordered alloys and semimetals, every crystal of over 24 atoms, and those with Pr, Nd or a noble gas.", "properties": {"work of separation": {"bar": "missed, with an error in a change of 1.18 J/m², against a bar of 0.45 and 1.44 for predicting no change", "least_change_taken_as_resolved": "1.45 J/m²"}, "contact potential": {"bar": "missed, with an error in a change of 0.41 eV, against a bar of 0.30 and 0.82 for predicting no change", "least_change_taken_as_resolved": "0.45 eV"}}}, "warnings": ["Nothing tests how far the two crystals would react in time, or whether this interface could be grown. Other faces, endings or oxygen contents can give very different values."], "caution": "Some of these results are doubtful; see the notes after them.", "substrate": {"formula": "Ru2B3", "space_group": "P6_3/mmc", "lattice_lengths_A": [2.907, 2.907, 12.76], "face": "(10-12)", "cells_in_the_ending": 1, "outer_planes_before_relaxing": "RuB, RuB at 0.6 Å, RuB₂ at 1.2 Å, RuB₂ at 1.9 Å (the cut goes through a plane of RuB₂, and leaves it partly filled, with RuB)", "on_the_relaxed_bare_face": "each element's outermost atom lies at a depth of 0.0 Å for B and 0.2 Å for Ru", "bare_work_function_eV": 5.03}, "film": {"formula": "TaAs2", "space_group": "C2/m", "lattice_lengths_A": [9.348, 3.406, 7.78], "face": "(10-1)", "cells_in_the_ending": 1, "outer_planes_before_relaxing": "As, As at 0.6 Å, Ta at 1.2 Å, Ta at 1.7 Å", "on_the_relaxed_bare_face": "each element's outermost atom lies at a depth of 0.0 Å for As and 1.2 Å for Ta", "note": "The lattice lengths are the unstrained crystal's, and the bare levels the strained film's.", "bare_work_function_eV": 5.1}, "fit": "4 cells of TaAs₂(10-1) on 3 of Ru₂B₃(10-12), with [101] along [1-210], in 119.6 Å² and 246 atoms; the film is strained by +0.7% and +0.2% in the plane and −0.1% along its normal", "values": {"work_of_separation_J_per_m2": 2.29, "shortest_distance_across_A": 2.03, "contact_potential_eV": 0.07}, "standard_errors": {"contact_potential_eV": 0.05}, "definitions": {"work_of_separation_J_per_m2": "The energy to part the interface into two relaxed slabs, with the film still strained.", "shortest_distance_across_A": "The shortest distance between an atom of the substrate and one of the film.", "contact_potential_eV": "The film's work function less the substrate's, on the bare faces that join.", "standard_errors": "Rough allowances for tied endings, a field in a slab, charge in r²SCAN's bands or a semimetal's gap on the k-mesh. They aren't statistical, and leave out the method's own error."}, "search": ["the learned potential PET-MAD, with D3's dispersion, relaxed 30 placings of 3 pairs of endings, and has a work of separation of 2.64 J/m² for this one", "Ru₂B₃ ends, before relaxing and in one cell of its face, in RuB, RuB at 0.6 Å, RuB₂ at 1.2 Å, RuB₂ at 1.9 Å (the cut goes through a plane of RuB₂, and leaves it partly filled, with RuB)", "TaAs₂ ends, before relaxing and in one cell of its face, in As, As at 0.6 Å, Ta at 1.2 Å, Ta at 1.7 Å"], "other_endings": ["in the same DFT with Ru₂B₃ ending in RuB, RuB₂ at 0.7 Å, RuB₂ at 1.4 Å, RuB at 2.0 Å (the cut goes through a plane of Ru₂B, and leaves it partly filled, with RuB), which ranks 0.23 J/m² behind: contact potential +0.20 eV and work of separation 1.93 J/m², with a bare work function of 4.90 eV for Ru₂B₃ and As–B nearest across (its joined cell's furthest atom, of B, moved 1.55 Å; less sure, for a rearranged joined cell and a rearranged bare slab)", "in the same DFT with Ru₂B₃ ending in RuB₂, RuB₂ at 0.9 Å, RuB at 1.4 Å, RuB at 2.0 Å (the cut goes through a plane of RuB₃, and leaves it partly filled, with RuB₂), which ranks 0.44 J/m² behind: contact potential +0.03 eV and work of separation 1.86 J/m², with a bare work function of 5.06 eV for Ru₂B₃ and As–B nearest across (its joined cell's furthest atom, of As, moved 0.98 Å)"], "bonding": "shortest distance across 2.03 Å (As–B, the film's atom first); contacts within 1.17 times their covalent radii and 0.7 Å of both atoms' shortest: As–B 5.9 per nm² at 2.03–2.31 Å, Ta–B 3.3 per nm² at 2.35–2.68 Å, As–Ru 10.9 per nm² at 2.38–2.61 Å, Ta–Ru 5.9 per nm² at 2.74–3.25 Å", "structure": {"cell_A": [[8.721, 0.0, 0.0], [0.0, 13.718, 0.0], [0.0, 0.0, 40.32]], "symbols": "B Ru B B Ru B B Ru Ru B B Ru B B Ru B B Ru Ru B B Ru B B Ru B B Ru Ru B B Ru B B Ru B B Ru Ru B B Ru B B Ru B B Ru Ru B B Ru B B Ru B B Ru Ru B B Ru B B Ru B B Ru Ru B B Ru B B Ru B B Ru Ru B B Ru B B Ru B B Ru Ru B B Ru B B Ru B B Ru Ru B B Ru B B Ru B B Ru Ru B B Ru B B Ru B B Ru Ru B B Ru B B Ru B B Ru Ru B B Ru B B Ru B B Ru Ru B B Ru B B Ru B B Ru Ru B As As Ta Ta As As As As Ta Ta As As As As Ta Ta As As As As Ta Ta As As As As Ta Ta As As As As Ta Ta As As As As Ta Ta As As As As Ta Ta As As As As Ta Ta As As As As Ta Ta As As As As Ta Ta As As As As Ta Ta As As As As Ta Ta As As As As Ta Ta As As As As Ta Ta As As As As Ta Ta As As", "substrate_atoms": 150, "positions_from_the_learned_potential_A": [[1.45, 3.06, 7.38], [0.0, 4.54, 7.62], [2.91, 9.3, 7.8], [1.45, 10.1, 7.95], [1.45, 0.98, 8.15], [0.0, 2.5, 8.16], [2.91, 6.49, 8.44], [1.46, 8.04, 8.8], [1.46, 11.95, 9.06], [0.0, 13.52, 9.17], [2.91, 3.85, 9.57], [1.46, 5.47, 9.85], [1.45, 9.97, 9.83], [0.0, 11.01, 10.33], [2.91, 1.82, 10.36], [1.45, 3.43, 10.61], [1.46, 7.38, 10.85], [0.0, 8.98, 11.15], [2.91, 12.92, 11.38], [1.45, 0.81, 11.63], [1.45, 4.76, 11.89], [0.0, 6.37, 12.16], [2.91, 10.9, 12.17], [1.45, 11.93, 12.66], [1.45, 2.73, 12.68], [0.0, 4.34, 12.95], [2.91, 8.29, 13.2], [1.46, 9.9, 13.46], [1.45, 0.11, 13.7], [8.72, 1.73, 13.95], [2.92, 5.69, 14.25], [1.45, 7.27, 14.49], [1.46, 11.81, 14.5], [8.72, 12.81, 14.97], [2.93, 3.67, 15.02], [1.48, 5.31, 15.33], [1.46, 9.19, 15.51], [0.01, 10.83, 15.77], [2.91, 1.01, 16.01], [1.55, 2.65, 16.27], [1.48, 6.62, 16.76], [0.01, 8.26, 16.77], [2.88, 12.71, 16.88], [1.45, 13.71, 17.37], [1.47, 4.61, 17.35], [8.66, 6.25, 17.68], [2.98, 10.04, 18.05], [1.4, 11.68, 18.12], [1.42, 1.87, 18.24], [0.02, 2.93, 17.13], [4.36, 3.06, 7.38], [2.91, 4.54, 7.62], [5.81, 9.3, 7.8], [4.36, 10.1, 7.95], [4.36, 0.98, 8.15], [2.91, 2.5, 8.16], [5.82, 6.49, 8.44], [4.36, 8.04, 8.8], [4.36, 11.95, 9.06], [2.91, 13.52, 9.17], [5.81, 3.85, 9.57], [4.36, 5.47, 9.85], [4.36, 9.97, 9.83], [2.91, 11.01, 10.33], [5.81, 1.82, 10.36], [4.36, 3.43, 10.61], [4.36, 7.38, 10.85], [2.91, 8.98, 11.15], [5.81, 12.92, 11.38], [4.36, 0.81, 11.63], [4.36, 4.76, 11.89], [2.91, 6.37, 12.16], [5.81, 10.9, 12.17], [4.36, 11.93, 12.66], [4.36, 2.73, 12.68], [2.91, 4.34, 12.95], [5.81, 8.29, 13.2], [4.36, 9.9, 13.48], [4.36, 0.11, 13.7], [2.91, 1.74, 13.97], [5.8, 5.69, 14.24], [4.37, 7.28, 14.52], [4.37, 11.81, 14.51], [2.91, 12.83, 15.0], [5.8, 3.67, 15.01], [4.37, 5.3, 15.38], [4.4, 9.18, 15.59], [2.92, 10.83, 15.8], [5.8, 1.01, 16.0], [4.37, 2.67, 16.31], [4.36, 6.64, 16.73], [2.89, 8.27, 16.8], [5.79, 12.7, 16.85], [4.34, 0.01, 17.3], [4.4, 4.58, 17.41], [2.96, 6.26, 17.87], [5.99, 9.89, 18.25], [4.37, 11.74, 18.11], [4.31, 1.89, 18.27], [2.87, 3.41, 18.45], [7.27, 3.06, 7.38], [5.81, 4.54, 7.62], [0.0, 9.3, 7.8], [7.27, 10.1, 7.95], [7.27, 0.98, 8.15], [5.82, 2.5, 8.16], [0.01, 6.49, 8.44], [7.27, 8.04, 8.8], [7.27, 11.95, 9.06], [5.82, 13.52, 9.17], [0.0, 3.85, 9.57], [7.27, 5.47, 9.85], [7.27, 9.97, 9.83], [5.82, 11.01, 10.33], [8.72, 1.82, 10.36], [7.27, 3.43, 10.61], [7.27, 7.38, 10.85], [5.81, 8.98, 11.15], [8.72, 12.92, 11.38], [7.27, 0.81, 11.63], [7.27, 4.76, 11.89], [5.81, 6.37, 12.16], [0.0, 10.9, 12.17], [7.27, 11.93, 12.66], [7.27, 2.73, 12.68], [5.81, 4.34, 12.95], [8.72, 8.29, 13.2], [7.27, 9.9, 13.48], [7.26, 0.11, 13.7], [5.81, 1.74, 13.96], [8.72, 5.68, 14.25], [7.26, 7.28, 14.51], [7.25, 11.8, 14.51], [5.81, 12.83, 14.99], [0.0, 3.66, 15.02], [7.24, 5.3, 15.34], [7.24, 9.2, 15.59], [5.81, 10.82, 15.81], [8.72, 0.99, 15.98], [7.18, 2.67, 16.25], [7.2, 6.62, 16.66], [5.81, 8.24, 16.93], [0.0, 12.7, 16.84], [7.25, 13.7, 17.25], [7.22, 4.56, 17.4], [5.79, 6.27, 17.88], [1.42, 9.73, 17.38], [7.24, 11.68, 18.07], [7.29, 1.91, 18.23], [5.83, 3.32, 18.74], [6.82, 8.43, 32.94], [1.71, 8.43, 32.48], [8.58, 6.72, 31.78], [5.65, 6.72, 31.25], [3.6, 8.43, 30.93], [7.33, 8.43, 30.06], [1.08, 6.72, 29.43], [4.79, 6.72, 28.77], [2.82, 8.43, 28.28], [8.58, 5.01, 27.7], [6.61, 6.72, 27.16], [1.6, 6.72, 26.52], [4.04, 8.44, 25.8], [7.75, 8.43, 25.16], [5.78, 6.72, 24.63], [2.87, 6.75, 24.08], [0.88, 8.45, 23.63], [4.6, 8.43, 22.84], [6.91, 6.75, 22.21], [2.02, 6.74, 21.54], [0.0, 8.43, 21.18], [5.78, 5.12, 20.17], [3.71, 6.68, 19.77], [7.95, 6.64, 19.51], [6.82, 11.86, 32.94], [1.71, 11.86, 32.48], [8.58, 10.15, 31.78], [5.65, 10.15, 31.25], [3.6, 11.86, 30.93], [7.33, 11.86, 30.06], [1.08, 10.15, 29.43], [4.79, 10.15, 28.77], [2.82, 11.86, 28.28], [8.58, 8.44, 27.7], [6.61, 10.15, 27.16], [1.6, 10.14, 26.52], [4.04, 11.87, 25.8], [7.75, 11.86, 25.16], [5.78, 10.15, 24.63], [2.83, 10.16, 24.06], [0.84, 11.86, 23.47], [4.52, 11.87, 22.89], [6.97, 10.1, 22.03], [2.0, 10.13, 21.52], [0.08, 11.8, 20.86], [5.81, 8.25, 20.1], [3.89, 9.99, 19.92], [8.49, 9.66, 18.9], [6.82, 1.57, 32.94], [1.71, 1.57, 32.48], [8.58, 13.58, 31.78], [5.65, 13.58, 31.25], [3.6, 1.57, 30.93], [7.33, 1.57, 30.06], [1.08, 13.58, 29.43], [4.79, 13.57, 28.77], [2.82, 1.57, 28.28], [8.58, 11.87, 27.7], [6.61, 13.58, 27.16], [1.6, 13.57, 26.52], [4.04, 1.58, 25.8], [7.75, 1.57, 25.16], [5.78, 13.58, 24.63], [2.8, 13.56, 24.03], [0.84, 1.54, 23.55], [4.51, 1.55, 22.94], [7.02, 13.55, 22.22], [1.97, 13.57, 21.37], [0.04, 1.61, 21.01], [5.73, 11.84, 20.5], [3.9, 13.6, 19.77], [7.43, 13.6, 19.51], [6.82, 5.0, 32.94], [1.71, 5.0, 32.48], [8.58, 3.29, 31.78], [5.65, 3.29, 31.25], [3.6, 5.0, 30.93], [7.33, 5.0, 30.06], [1.08, 3.29, 29.43], [4.79, 3.29, 28.77], [2.82, 5.0, 28.28], [8.58, 1.58, 27.7], [6.61, 3.29, 27.16], [1.6, 3.29, 26.52], [4.04, 5.01, 25.8], [7.75, 5.0, 25.16], [5.78, 3.29, 24.63], [2.84, 3.28, 24.15], [0.91, 5.04, 23.74], [4.59, 5.02, 22.89], [6.99, 3.35, 22.14], [1.91, 3.28, 21.74], [8.72, 5.07, 21.36], [5.75, 1.66, 20.6], [3.8, 3.39, 20.24], [0.1, 3.7, 19.27]], "relaxed_positions_A": [[1.45, 3.06, 7.38], [0.0, 4.54, 7.62], [2.91, 9.3, 7.8], [1.45, 10.1, 7.95], [1.45, 0.98, 8.15], [0.0, 2.5, 8.16], [2.91, 6.49, 8.44], [1.46, 8.04, 8.8], [1.46, 11.95, 9.06], [0.0, 13.52, 9.17], [2.91, 3.85, 9.57], [1.46, 5.47, 9.85], [1.45, 9.97, 9.83], [0.0, 11.01, 10.33], [2.91, 1.82, 10.36], [1.45, 3.43, 10.61], [1.46, 7.38, 10.85], [0.0, 8.98, 11.15], [2.91, 12.92, 11.38], [1.45, 0.81, 11.63], [1.45, 4.76, 11.89], [0.0, 6.37, 12.16], [2.91, 10.9, 12.17], [1.45, 11.93, 12.66], [1.45, 2.73, 12.68], [0.0, 4.34, 12.95], [2.91, 8.29, 13.2], [1.46, 9.9, 13.46], [1.45, 0.11, 13.7], [8.72, 1.72, 13.94], [2.92, 5.69, 14.24], [1.46, 7.27, 14.48], [1.46, 11.8, 14.5], [8.72, 12.81, 14.97], [2.92, 3.67, 15.02], [1.47, 5.31, 15.33], [1.47, 9.2, 15.51], [-0.0, 10.83, 15.76], [2.91, 1.0, 16.0], [1.54, 2.66, 16.26], [1.47, 6.63, 16.73], [-0.0, 8.24, 16.76], [2.88, 12.72, 16.86], [1.46, 13.71, 17.4], [1.47, 4.62, 17.36], [8.64, 6.26, 17.66], [3.02, 10.03, 17.99], [1.39, 11.66, 18.07], [1.42, 1.89, 18.23], [0.02, 2.91, 17.11], [4.36, 3.06, 7.38], [2.91, 4.54, 7.62], [5.81, 9.3, 7.8], [4.36, 10.1, 7.95], [4.36, 0.98, 8.15], [2.91, 2.5, 8.16], [5.82, 6.49, 8.44], [4.36, 8.04, 8.8], [4.36, 11.95, 9.06], [2.91, 13.52, 9.17], [5.81, 3.85, 9.57], [4.36, 5.47, 9.85], [4.36, 9.97, 9.83], [2.91, 11.01, 10.33], [5.81, 1.82, 10.36], [4.36, 3.43, 10.61], [4.36, 7.38, 10.85], [2.91, 8.98, 11.15], [5.81, 12.92, 11.38], [4.36, 0.81, 11.63], [4.36, 4.76, 11.89], [2.91, 6.37, 12.16], [5.81, 10.9, 12.17], [4.36, 11.93, 12.66], [4.36, 2.73, 12.68], [2.91, 4.34, 12.95], [5.81, 8.29, 13.2], [4.37, 9.9, 13.48], [4.36, 0.11, 13.7], [2.91, 1.73, 13.96], [5.8, 5.68, 14.23], [4.37, 7.27, 14.51], [4.37, 11.8, 14.51], [2.91, 12.83, 14.99], [5.8, 3.65, 15.0], [4.37, 5.28, 15.36], [4.4, 9.18, 15.57], [2.94, 10.82, 15.78], [5.79, 1.01, 16.01], [4.36, 2.66, 16.29], [4.37, 6.62, 16.69], [2.93, 8.26, 16.79], [5.79, 12.72, 16.85], [4.35, 0.01, 17.3], [4.4, 4.57, 17.41], [2.96, 6.27, 17.82], [5.89, 9.99, 18.13], [4.35, 11.74, 18.13], [4.29, 1.89, 18.29], [2.87, 3.41, 18.45], [7.27, 3.06, 7.38], [5.81, 4.54, 7.62], [0.0, 9.3, 7.8], [7.27, 10.1, 7.95], [7.27, 0.98, 8.15], [5.82, 2.5, 8.16], [0.01, 6.49, 8.44], [7.27, 8.04, 8.8], [7.27, 11.95, 9.06], [5.82, 13.52, 9.17], [0.0, 3.85, 9.57], [7.27, 5.47, 9.85], [7.27, 9.97, 9.83], [5.82, 11.01, 10.33], [8.72, 1.82, 10.36], [7.27, 3.43, 10.61], [7.27, 7.38, 10.85], [5.81, 8.98, 11.15], [8.72, 12.92, 11.38], [7.27, 0.81, 11.63], [7.27, 4.76, 11.89], [5.81, 6.37, 12.16], [0.0, 10.9, 12.17], [7.27, 11.93, 12.66], [7.27, 2.73, 12.68], [5.81, 4.34, 12.95], [8.72, 8.29, 13.2], [7.26, 9.9, 13.48], [7.26, 0.11, 13.7], [5.81, 1.72, 13.96], [8.72, 5.68, 14.24], [7.25, 7.27, 14.5], [7.25, 11.8, 14.51], [5.81, 12.82, 15.0], [-0.0, 3.66, 15.02], [7.23, 5.27, 15.33], [7.25, 9.19, 15.57], [5.81, 10.81, 15.83], [8.71, 0.98, 15.97], [7.19, 2.66, 16.25], [7.2, 6.61, 16.63], [5.81, 8.23, 16.92], [0.01, 12.7, 16.83], [7.25, 13.7, 17.26], [7.21, 4.56, 17.41], [5.78, 6.21, 17.81], [1.43, 9.7, 17.36], [7.27, 11.65, 18.09], [7.31, 1.91, 18.26], [5.85, 3.31, 18.77], [6.84, 8.46, 32.97], [1.73, 8.46, 32.5], [8.61, 6.75, 31.8], [5.67, 6.75, 31.27], [3.62, 8.46, 30.95], [7.36, 8.46, 30.09], [1.11, 6.75, 29.45], [4.81, 6.75, 28.79], [2.84, 8.46, 28.3], [8.61, 5.04, 27.72], [6.63, 6.75, 27.19], [1.63, 6.74, 26.55], [4.06, 8.47, 25.83], [7.77, 8.46, 25.18], [5.8, 6.75, 24.65], [2.87, 6.77, 24.11], [0.89, 8.47, 23.63], [4.6, 8.46, 22.88], [6.91, 6.77, 22.2], [2.05, 6.78, 21.56], [0.01, 8.42, 21.17], [5.77, 5.13, 20.26], [3.75, 6.68, 19.76], [7.87, 6.68, 19.49], [6.84, 11.89, 32.97], [1.73, 11.89, 32.5], [8.61, 10.18, 31.8], [5.67, 10.18, 31.27], [3.62, 11.89, 30.95], [7.36, 11.89, 30.09], [1.11, 10.18, 29.45], [4.81, 10.17, 28.79], [2.84, 11.89, 28.3], [8.61, 8.47, 27.72], [6.63, 10.18, 27.19], [1.63, 10.17, 26.55], [4.06, 11.9, 25.83], [7.77, 11.89, 25.18], [5.8, 10.18, 24.65], [2.85, 10.18, 24.09], [0.85, 11.87, 23.49], [4.55, 11.9, 22.93], [7.01, 10.11, 22.05], [2.0, 10.16, 21.52], [0.06, 11.84, 20.87], [5.8, 8.29, 20.17], [3.9, 10.03, 19.94], [8.59, 9.71, 18.91], [6.84, 1.6, 32.97], [1.73, 1.6, 32.5], [8.61, 13.61, 31.8], [5.67, 13.61, 31.27], [3.62, 1.6, 30.95], [7.36, 1.6, 30.09], [1.11, 13.61, 29.45], [4.81, 13.6, 28.79], [2.84, 1.6, 28.3], [8.61, 11.89, 27.72], [6.63, 13.61, 27.19], [1.63, 13.6, 26.55], [4.06, 1.61, 25.83], [7.77, 1.6, 25.18], [5.8, 13.61, 24.65], [2.82, 13.59, 24.06], [0.85, 1.59, 23.56], [4.55, 1.59, 22.96], [7.06, 13.58, 22.24], [1.99, 13.58, 21.4], [0.04, 1.61, 21.01], [5.74, 11.87, 20.56], [3.91, 13.61, 19.78], [7.42, 13.59, 19.5], [6.84, 5.03, 32.97], [1.73, 5.03, 32.5], [8.61, 3.32, 31.8], [5.67, 3.32, 31.27], [3.62, 5.03, 30.95], [7.36, 5.03, 30.09], [1.11, 3.32, 29.45], [4.81, 3.32, 28.79], [2.84, 5.03, 28.3], [8.61, 1.61, 27.72], [6.63, 3.32, 27.19], [1.63, 3.31, 26.55], [4.06, 5.04, 25.83], [7.77, 5.03, 25.18], [5.8, 3.32, 24.65], [2.85, 3.31, 24.15], [0.91, 5.06, 23.73], [4.6, 5.05, 22.91], [7.02, 3.39, 22.15], [1.91, 3.3, 21.72], [8.76, 5.13, 21.32], [5.75, 1.67, 20.6], [3.83, 3.41, 20.26], [0.1, 3.7, 19.28]], "largest_force_eV_per_A": 0.077}, "notes_on_the_results": {"warnings": ["TaAs₂ has few states at its Fermi level, which its faces, strain or doping can therefore move, and it's calculated without spin–orbit coupling. On this k-mesh its slab shows a gap of 0.10 eV, within which that level is unsure, and the standard errors allow half of it.", "The joined cell has rearranged, moving an atom of B in Ru₂B₃ by 1.7 Å and an atom of As in TaAs₂ by 1.3 Å, and another search could end elsewhere.", "Alone, the slab of Ru₂B₃ has rearranged, moving an atom of B by 1.4 Å, much as in the joined cell. Its bare levels are that slab's, and the work is measured against it."]}, "run_times": ["structure search with the learned potential PET-MAD and D3 (246 atoms): 583 s on 16 vCPUs (Intel Xeon).", "r²SCAN+rVV10 relaxation of a slab in our DFT code, 7 runs (96 to 246 atoms): 252 to 1,738 s each on 16 vCPUs (Intel Xeon).", "r²SCAN+rVV10 single point of a slab in our DFT code, 3 runs (246 atoms): 460 to 1,013 s each on 60 vCPUs (Intel Xeon).", "r²SCAN+rVV10 single point of a slab in our DFT code, 4 runs (96 to 150 atoms): 275 to 583 s each on 16 vCPUs (Intel Xeon)."]}